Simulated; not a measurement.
{"formula": "BaSrZn2F8", "space_group": "I-4", "property": "elastic stiffness", "method": {"name": "r²SCAN, from the stresses under strains of about 1% with the atoms relaxed, at 0 K", "program": "dft", "known_error": "In our tests of r²SCAN on semiconductors and insulators without moments, the bulk modulus was typically 6% from the measured one (167 crystals), and the shear modulus 4%, mostly too high (57)."}, "notes": ["The constants are the independent ones, in Voigt's notation, with x along a and y in the plane of a and b.", "The first three moduli are a polycrystal's, as Hill's means of Reuss's and Voigt's bounds, and they give the sound speeds and the Debye temperature. The hydrostatic bulk modulus is a single crystal's, in the limit of zero pressure. The minimum conductivity is Cahill's estimate of what vibrations alone would carry in the same solid fully disordered, at high temperature, and isn't the crystal's.", "An elastically stable crystal can still have unstable vibrations.", "The remaining notes are on the crystal's structure and ground state.", "The gap of a halide in r²SCAN is typically 25 to 35% too narrow, by our tests."], "values": {"bulk_modulus_GPa": 61.3, "shear_modulus_GPa": 17.4, "young_modulus_GPa": 47.8, "poisson_ratio": 0.37, "elastically_stable": true, "elastic_constants_GPa": {"C11": 87.6, "C12": 56.6, "C13": 45.8, "C33": 82.3, "C44": 18.5, "C66": 23.1, "C16": 11.1}, "density_g_per_cm3": 4.54, "hydrostatic_bulk_modulus_GPa": 61.1, "bulk_modulus_bounds_GPa": [61.1, 61.5], "shear_modulus_bounds_GPa": [15.5, 19.3], "universal_anisotropy_index": 1.2, "bulk_over_shear_modulus": 3.52, "young_moduli_along_x_y_z_GPa": [33.4, 33.4, 53.2], "linear_compressibilities_along_x_y_z_per_TPa": [4.76, 4.76, 6.86], "longitudinal_sound_speed_km_per_s": 4.32, "transverse_sound_speed_km_per_s": 1.96, "mean_sound_speed_km_per_s": 2.21, "debye_temperature_K": 264, "minimum_lattice_thermal_conductivity_W_per_m_K": 0.74}, "structure": {"cell": {"a": 5.549, "c": 12.07}, "sites": [["Ba", "2a", 0, 0, 0], ["Sr", "2c", 0, 0.5, 0.25], ["Zn", "2b", 0, 0, 0.5], ["Zn", "2d", 0, 0.5, 0.75], ["F", "8g", 0.1422, 0.2528, 0.4136], ["F", "8g", 0.1651, 0.751, 0.828]], "relaxed_in": "r²SCAN", "starting_structure": "a calculated one from the Alexandria database"}, "ground_state": {"method": "r²SCAN", "program": "dft", "energy_above_hull_meV_per_atom": 45, "magnetic_order": "none"}, "run_times": {"this_property": ["r²SCAN relaxation in a fixed cell for the elastic constants, 5 runs (12 atoms, 128 k-points): from 7 s (2 steps) to 35 s (5 steps) on 16 vCPUs (AMD EPYC), summing to 1.7 min."]}}